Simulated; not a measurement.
{"formula": "Cs3La2TbSe6", "space_group": "C2/m", "property": "refractive index and optical absorption", "method": {"name": "r²SCAN+rVV10 by independent particles, moved to HSE06's gap, without excitons, local fields, phonons or spin–orbit coupling", "program": "our DFT code", "known_error": "We have no test with 4f electrons held in the core, and in our tests on 54 other crystals with direct gaps over 1.2 eV, it missed the refractive index measured below the gap by 3% on average."}, "notes": ["The 4f electrons of Tb are held in the core, so every transition from or to them is missing, and the real crystal can absorb light below these onsets. r²SCAN+rVV10 misplaces the f levels of La, so the transitions from or to them are unreliable.", "The onsets share the error of HSE06's gap. In our tests on six semiconductors with 4f electrons in the core, HSE06's gap was narrower than the measured one, mostly an edge of absorption, by 0.35 eV on average and by up to 0.6.", "Coordinates of k are in the reciprocal axes of the conventional cell.", "The remaining notes are on the crystal's structure and ground state.", "Tb is calculated as trivalent, with its 4f electrons held in the core, so their moment and levels are left out. Its PAW file is pslibrary's, regenerated with an added f projector that was set by agreement with VASP.", "The gap in r²SCAN+rVV10 is usually too narrow, but the 4f levels that are left out, above all Pr's and Tb's, can really lie inside a wide gap, and make the real one narrower still."], "structure": {"cell": {"a": 7.581, "b": 13.128, "c": 8.7, "beta": 106.89}, "sites": [["Cs", "2a", 0, 0, 0], ["Cs", "4g", 0, 0.3311, 0], ["La", "4h", 0, 0.1665, 0.5], ["Tb", "2d", 0, 0.5, 0.5], ["Se", "4i", 0.2421, 0, 0.6918], ["Se", "8j", 0.2246, 0.339, 0.6908]], "relaxed_in": "r²SCAN+rVV10", "starting_structure": "a calculated one from the Alexandria database"}, "values": {"refractive_index_at_long_wavelengths": 2.25, "electronic_permittivity": 5.06, "refractive_index_at_589_nm": 2.39, "refractive_index_at_589_nm_by_polarisation": {"perpendicular to the ab plane": 2.32, "along b": 2.43, "along a": 2.43}, "birefringence_at_long_wavelengths": 0.083, "birefringence_at_589_nm": 0.114, "abbe_number": 11, "onset_of_direct_absorption_at_1_per_μm_eV": 3.2, "onset_above_band_gap_eV": 0.41, "onset_of_direct_absorption_at_10_per_μm_eV": 3.34, "direct_absorption_at_589_nm_per_μm": 0, "efficiency_of_an_ideal_solar_cell_0.5_μm_thick_by_direct_absorption_percent": 2.5}, "ground_state": {"method": "r²SCAN+rVV10", "program": "our DFT code", "energy_above_hull_meV_per_atom": 6, "magnetic_order_without_4f_moments": "none"}, "notes_on_the_results": {"notes": ["Every transition is moved up by 0.49 eV, which makes the least direct gap 3.06 eV, as in HSE06. The band gap in HSE06 is 2.80 eV, and without phonons nothing is absorbed between the two.", "The transition across r²SCAN+rVV10's least direct gap, at a point near k = (0.5, 0.34, −0.49), is forbidden or nearly so: its Kane energy 2|p|²/m is under 0.01 eV. The first transition at that point whose mean Kane energy is 1 eV or more lies 0.21 eV higher.", "The polarisations' onsets lie close together: their spread, from where one reaches 1 per μm to where all do, is 0.01 eV.", "Up to 10 eV, the mean ε₂, smoothed by 0.1 eV, has peaks of 5.5 at 4.5 eV and 8.9 at 7.0 eV.", "Sunlight (AM1.5G) offers 3.1 mA/cm² above the band gap of 2.80 eV, of which a film 500 nm thick on a mirror, with no reflection at its front, absorbs 1.1 by direct transitions. With only the radiative loss of a perfect absorber with that gap, a film's efficiency would be 2.5%."]}, "run_times": {"this_property": ["Our DFT code, HSE06 single point with band energies (12 atoms, 3×3×3 k-mesh, bands at 7 k-points): 4.2 min on 16 vCPUs (Intel Xeon).", "Our DFT code, r²SCAN+rVV10 single point with independent-particle optics (12 atoms, 45 k-points, 178 bands, k·p interpolation between the k-points): 4.1 min on 4 vCPUs (Intel Xeon).", "Our DFT code, r²SCAN+rVV10 single point with independent-particle optics (12 atoms, 45 k-points, 1 k-point for the optics, 58 empty bands): 80 s on 4 vCPUs (Intel Xeon).", "Together these used 88 vCPU-minutes."]}}